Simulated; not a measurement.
{"material": "amorphous SiO₂/largely crystalline HfO₂ with an oxide layer of 75% Ge and 25% Pa", "family": "dipole layers between amorphous silica and largely crystalline hafnia", "design": {"dopant": "Pa", "codopant": "Ge", "share": 75}, "added_cations_1e14_per_cm2": {"Ge": 5.44, "Pa": 1.81}, "method": "Learned potentials made this structure. NEP89 quenched the two films, and PET-MAD relaxed them, and then, with every mass set to 25 u, melted the middle of the stack at 5000 K, held it at 3200 K for 4.5 ps, cooled it to 1400 K in 9 ps and then to 100 K, and relaxed it. r²SCAN at 500 eV (PAW, Γ point, dipole correction) then relaxed it for up to 12 steps, towards 0.12 eV/Å. Atoms tagged 0 stayed where the potentials put them, and those tagged 2 moved as one body. The undoped stacks' and crystalline oxides' values were calculated beforehand in the DFT code, with the same PAW files. A threshold shift is the vacuum step of a blank, which is the same stack with a layer of HfO₂, less this stack's.", "check_against_measurements": "This method missed its check: for six elements, differences between mean shifts were 0.32 V off, where 0.25 was allowed and predicting no change gives 0.44. That supports a large change's direction, and not its size. The other quantities are unchecked. No measured shift was compared for Ge. No measured shift was compared for Pa.", "limits": "There is no silicon channel, gate metal or fixed charge, and the layer was put at the interface by hand. The potentials have no explicit long-range electrostatics. PET-MAD's energies favour large dipoles more than r²SCAN's do, so it probably exaggerates differences between layers. The slab's free faces can set its gap. The melt's height is fixed by an assumed volume for each oxide, which the added thickness mostly repeats.", "note": "This is one small glass. Its step scatters from glass to glass by 0.6 to 1.2 V, depending on the layer, so only the mean of many is a prediction. A state's shares are as the DFT code divides it among the atoms, and another division would give other shares.", "zero_of_the_shifts": "The blank only adds HfO₂ to HfO₂, which should shift nothing, yet its vacuum step lies 0.26 ± 0.05 V from that of the stack with no layer, for an unknown cause. So the zero of these shifts is unsure by about that much, and those from the blank were mostly more negative than the measured ones. This layer's mean shift is negative from the blank and positive from the stack with no layer, so the calculation doesn't show which way it moves a threshold.", "threshold_shift_of_all_cells_V": {"mean": -0.126, "standard_error": 0.066, "cells": 125, "mean_from_the_stack_with_no_layer": 0.135}, "r2SCAN": {"vacuum_step_hafnia_less_silica_eV": -1.339, "slab_gap_eV": 3.052, "highest_filled_state_shares": {"O": 0.95, "Si": 0.0, "Hf": 0.05, "Ge": 0.0, "Pa": 0.0}, "lowest_empty_state_shares": {"O": 0.12, "Si": 0.0, "Hf": 0.01, "Ge": 0.01, "Pa": 0.86}, "threshold_shift_V": -0.279, "largest_force_left_eV_per_angstrom": 0.098, "dopants": {"Ge": {"effective_coordination_number": 3.96, "oxygen_bond_angstrom": 1.745, "share_of_its_oxygens_on_Si": 0.33, "share_of_its_oxygens_on_Hf": 0.38}, "Pa": {"effective_coordination_number": 4.72, "oxygen_bond_angstrom": 2.16, "share_of_its_oxygens_on_Si": 0.11, "share_of_its_oxygens_on_Hf": 0.56}}, "Si_O_Si_bridges": 44, "oxygens_on_one_Si": 8, "O_O_bonds": 0}, "structure_from_the_learned_potentials": {"cell_angstrom": [10.5, 10.5, 29.0], "elements": "O O O O Si O Si O O O O O Si O O Si Si Si O Si Si O O O Si O Si O O Si O O O Si O O O O O Si Si O O Si O O O O O Si Si O O O O O O Si Si O Si O O O Si Si O O Si O O Si O O Hf Hf O O O O O O O O O Hf Hf O Hf O Hf Hf Hf Hf O O Hf O Hf O O O O O O O O Hf Hf O Hf Hf Hf O O O Hf O O O O O O Hf O Hf O O O O O O Hf Hf O O O Hf O O O O Hf Hf O O Ge O Ge Ge Ge O O Ge O Pa O Pa O O Ge O O O O O O O O", "tags": "1011000011011110101110010000111011011111000100010111010000001110010100101121121211222112121112222122121112122222112222212112111112122121111222121111111111111111111111111", "positions_angstrom": [[4.972, 6.16, 10.087], [8.443, 6.073, 7.647], [5.696, 4.752, 12.05], [5.575, 10.16, 11.843], [9.724, 2.888, 8.129], [2.887, 0.908, 7.833], [4.263, 3.494, 6.801], [10.034, 6.24, 5.637], [0.899, 9.212, 9.829], [1.898, 9.88, 11.96], [4.219, 4.968, 6.134], [9.939, 6.376, 10.114], [3.629, 1.758, 9.081], [3.382, 3.463, 12.423], [0.553, 4.913, 12.087], [7.697, 0.242, 5.658], [0.65, 0.269, 12.568], [8.454, 5.959, 6.014], [7.362, 1.317, 10.928], [2.838, 1.973, 12.114], [4.481, 4.425, 13.098], [3.634, 6.554, 7.996], [2.22, 6.694, 5.831], [9.844, 0.485, 11.602], [1.938, 1.7, 6.746], [7.77, 4.581, 5.424], [6.352, 8.117, 5.918], [4.83, 7.526, 5.774], [7.53, 5.242, 9.961], [6.126, 0.365, 10.517], [9.124, 3.057, 11.599], [3.028, 2.708, 6.045], [8.92, 8.82, 8.835], [8.928, 5.546, 9.118], [8.655, 2.882, 6.941], [9.328, 1.844, 9.312], [4.805, 8.988, 14.066], [5.26, 3.653, 14.323], [2.773, 1.836, 10.474], [8.941, 1.64, 10.874], [7.491, 9.409, 8.301], [9.236, 10.458, 5.215], [0.541, 7.594, 7.732], [1.892, 8.644, 10.951], [6.641, 9.567, 5.186], [3.904, 3.24, 8.393], [10.012, 4.357, 8.763], [6.656, 9.663, 9.618], [6.643, 8.289, 7.501], [3.503, 6.616, 9.594], [6.294, 5.784, 10.926], [3.245, 8.117, 10.228], [7.672, 0.173, 7.292], [1.202, 7.402, 11.708], [0.144, 10.117, 7.499], [0.609, 8.67, 5.331], [5.844, 3.1, 6.63], [0.024, 8.908, 8.58], [0.727, 7.261, 6.132], [7.322, 1.73, 5.106], [0.827, 6.026, 10.94], [1.319, 1.759, 12.69], [2.186, 5.722, 10.057], [1.306, 0.767, 5.574], [0.179, 10.134, 5.869], [4.964, 10.41, 13.318], [0.671, 2.4, 7.547], [8.318, 5.177, 13.212], [3.73, 6.478, 6.398], [7.495, 7.1, 5.372], [5.041, 1.143, 9.589], [7.357, 3.101, 6.012], [7.56, 5.466, 20.092], [10.223, 1.955, 20.133], [7.453, 7.196, 23.466], [1.354, 3.862, 19.726], [3.497, 8.992, 16.429], [8.601, 1.947, 23.894], [9.266, 5.192, 16.428], [8.927, 3.698, 22.081], [7.37, 1.654, 19.406], [9.704, 0.012, 18.397], [3.351, 5.443, 23.891], [0.953, 3.694, 21.888], [0.914, 8.946, 23.846], [0.859, 0.231, 19.676], [9.104, 2.048, 18.402], [8.602, 8.945, 23.894], [6.423, 3.665, 19.738], [6.202, 3.699, 21.881], [3.69, 2.064, 18.42], [0.165, 3.738, 16.14], [1.035, 7.297, 19.796], [7.453, 3.696, 23.467], [3.357, 8.95, 23.89], [6.16, 8.948, 23.835], [4.793, 8.949, 22.361], [9.671, 3.396, 14.392], [10.044, 8.947, 22.372], [3.356, 1.947, 23.89], [6.855, 9.039, 16.628], [3.672, 3.696, 22.073], [4.065, 1.869, 16.359], [2.111, 0.526, 17.989], [10.477, 8.99, 20.353], [3.677, 7.197, 22.081], [5.069, 3.627, 18.265], [4.792, 1.948, 22.36], [7.456, 0.195, 23.467], [0.912, 1.948, 23.849], [10.044, 1.948, 22.373], [2.206, 3.695, 23.471], [6.121, 0.06, 19.816], [2.365, 5.745, 19.464], [8.925, 7.2, 22.076], [6.156, 5.447, 23.838], [2.206, 7.196, 23.471], [6.203, 7.195, 21.879], [0.955, 7.199, 21.887], [5.038, 5.433, 20.079], [3.676, 0.199, 22.074], [3.734, 0.945, 12.985], [2.244, 2.047, 19.929], [2.211, 0.196, 23.472], [2.553, 3.75, 17.995], [6.322, 7.23, 19.693], [9.887, 2.021, 16.598], [4.652, 0.106, 18.404], [4.989, 1.977, 20.221], [0.908, 5.451, 23.839], [10.179, 7.27, 18.341], [8.598, 5.449, 23.89], [4.79, 5.446, 22.363], [3.987, 5.378, 18.152], [6.16, 1.949, 23.834], [4.938, 7.279, 18.177], [10.374, 5.476, 20.262], [8.995, 5.51, 18.656], [7.438, 9.089, 19.379], [8.929, 0.196, 22.081], [0.955, 0.196, 21.892], [6.204, 0.196, 21.881], [8.708, 8.724, 17.7], [10.04, 5.45, 22.366], [5.765, 5.43, 16.547], [9.585, 8.496, 15.943], [10.432, 8.371, 14.465], [10.424, 3.856, 18.301], [2.44, 5.984, 14.889], [5.38, 2.105, 15.315], [3.215, 9.635, 17.974], [3.744, 5.778, 13.659], [1.33, 7.302, 14.528], [7.876, 6.903, 13.153], [5.918, 0.826, 14.269], [7.31, 4.641, 15.592], [9.293, 7.872, 13.184], [5.314, 7.926, 15.969], [1.676, 4.454, 15.081], [7.667, 6.937, 18.039], [9.692, 4.106, 12.829], [5.092, 8.854, 20.35], [6.918, 2.63, 16.002], [6.943, 6.787, 14.643], [3.322, 6.301, 16.367], [2.302, 8.833, 19.249], [7.866, 3.806, 18.218], [0.282, 10.019, 13.945], [6.904, 7.083, 11.723]]}, "structure_after_r2SCAN": {"cell_angstrom": [10.5, 10.5, 29.0], "elements": "O O O O Si O Si O O O O O Si O O Si Si Si O Si Si O O O Si O Si O O Si O O O Si O O O O O Si Si O O Si O O O O O Si Si O O O O O O Si Si O Si O O O Si Si O O Si O O Si O O Hf Hf O O O O O O O O O Hf Hf O Hf O Hf Hf Hf Hf O O Hf O Hf O O O O O O O O Hf Hf O Hf Hf Hf O O O Hf O O O O O O Hf O Hf O O O O O O Hf Hf O O O Hf O O O O Hf Hf O O Ge O Ge Ge Ge O O Ge O Pa O Pa O O Ge O O O O O O O O", "tags": "1011000011011110101110010000111011011111000100010111010000001110010100101121121211222112121112222122121112122222112222212112111112122121111222121111111111111111111111111", "positions_angstrom": [[5.092, 6.4, 10.034], [8.443, 6.073, 7.647], [5.798, 4.978, 11.995], [5.502, 10.348, 11.79], [9.724, 2.888, 8.129], [2.887, 0.908, 7.833], [4.263, 3.494, 6.801], [10.034, 6.24, 5.637], [0.883, 9.27, 9.82], [1.935, 10.049, 11.881], [4.219, 4.968, 6.134], [10.062, 6.444, 10.049], [3.664, 1.761, 9.053], [3.521, 3.643, 12.36], [0.635, 4.995, 12.019], [7.697, 0.242, 5.658], [0.73, 0.49, 12.5], [8.454, 5.959, 6.014], [7.36, 1.405, 10.925], [2.922, 2.166, 12.096], [4.574, 4.674, 13.022], [3.634, 6.554, 7.996], [2.22, 6.694, 5.831], [9.878, 0.648, 11.603], [1.938, 1.7, 6.746], [7.77, 4.581, 5.424], [6.352, 8.117, 5.918], [4.83, 7.526, 5.774], [7.624, 5.397, 9.992], [6.152, 0.444, 10.462], [9.067, 3.193, 11.618], [3.028, 2.708, 6.045], [8.918, 8.798, 8.813], [9.0, 5.603, 9.107], [8.655, 2.882, 6.941], [9.318, 1.89, 9.328], [4.988, 9.27, 14.075], [5.347, 3.997, 14.302], [2.896, 1.902, 10.479], [8.931, 1.766, 10.89], [7.491, 9.409, 8.301], [9.236, 10.458, 5.215], [0.541, 7.594, 7.732], [1.927, 8.772, 10.921], [6.641, 9.567, 5.186], [3.904, 3.24, 8.393], [10.012, 4.357, 8.763], [6.709, 9.696, 9.646], [6.643, 8.289, 7.501], [3.583, 6.75, 9.582], [6.396, 6.017, 10.895], [3.27, 8.26, 10.163], [7.672, 0.173, 7.292], [1.281, 7.512, 11.69], [0.144, 10.117, 7.499], [0.609, 8.67, 5.331], [5.844, 3.1, 6.63], [0.024, 8.908, 8.58], [0.727, 7.261, 6.132], [7.322, 1.73, 5.106], [0.935, 6.132, 10.911], [1.373, 1.991, 12.589], [2.321, 5.816, 10.095], [1.306, 0.767, 5.574], [0.179, 10.134, 5.869], [5.026, 10.678, 13.292], [0.671, 2.4, 7.547], [8.417, 5.458, 13.112], [3.73, 6.478, 6.398], [7.495, 7.1, 5.372], [5.111, 1.16, 9.448], [7.357, 3.101, 6.012], [7.734, 5.884, 19.964], [10.388, 2.414, 20.004], [7.64, 7.646, 23.342], [1.49, 4.288, 19.605], [3.744, 9.381, 16.358], [8.788, 2.396, 23.77], [9.424, 5.588, 16.291], [9.114, 4.147, 21.957], [7.513, 2.113, 19.269], [9.842, 0.455, 18.299], [3.538, 5.892, 23.768], [1.14, 4.143, 21.764], [1.101, 9.395, 23.723], [1.007, 0.66, 19.551], [9.25, 2.476, 18.283], [8.789, 9.394, 23.77], [6.569, 4.108, 19.601], [6.389, 4.148, 21.757], [3.837, 2.495, 18.319], [0.334, 4.118, 16.049], [1.193, 7.737, 19.68], [7.64, 4.146, 23.344], [3.544, 9.399, 23.766], [6.348, 9.397, 23.711], [4.98, 9.398, 22.237], [9.743, 3.73, 14.372], [10.232, 9.396, 22.248], [3.543, 2.396, 23.766], [7.017, 9.489, 16.552], [3.859, 4.146, 21.949], [4.208, 2.207, 16.272], [2.24, 0.959, 17.859], [10.637, 9.429, 20.227], [3.864, 7.646, 21.957], [5.192, 4.06, 18.151], [4.979, 2.398, 22.236], [7.643, 0.645, 23.343], [1.099, 2.397, 23.725], [10.231, 2.397, 22.249], [2.393, 4.144, 23.347], [6.285, 0.499, 19.702], [2.511, 6.176, 19.33], [9.112, 7.649, 21.952], [6.343, 5.897, 23.714], [2.393, 7.646, 23.348], [6.39, 7.644, 21.755], [1.142, 7.649, 21.763], [5.205, 5.865, 19.959], [3.863, 0.649, 21.95], [3.721, 1.133, 13.057], [2.404, 2.486, 19.817], [2.398, 0.646, 23.348], [2.679, 4.176, 17.862], [6.484, 7.67, 19.584], [10.078, 2.402, 16.512], [4.775, 0.543, 18.34], [5.159, 2.428, 20.1], [1.096, 5.9, 23.715], [10.32, 7.7, 18.242], [8.786, 5.899, 23.766], [4.977, 5.896, 22.239], [4.12, 5.801, 18.042], [6.347, 2.399, 23.71], [5.09, 7.688, 18.084], [10.54, 5.913, 20.134], [9.154, 5.956, 18.528], [7.608, 9.526, 19.298], [9.116, 0.646, 21.957], [1.142, 0.645, 21.768], [6.391, 0.645, 21.757], [8.848, 9.166, 17.6], [10.227, 5.899, 22.242], [5.96, 5.845, 16.455], [9.724, 8.852, 15.866], [10.558, 8.673, 14.394], [10.55, 4.286, 18.182], [2.602, 6.324, 14.754], [5.515, 2.429, 15.216], [3.356, 10.083, 17.846], [3.822, 6.058, 13.472], [1.48, 7.644, 14.478], [8.012, 7.186, 13.073], [6.021, 1.175, 14.12], [7.488, 4.955, 15.575], [9.431, 8.159, 13.107], [5.536, 8.257, 15.928], [1.835, 4.801, 14.962], [7.807, 7.376, 17.92], [9.72, 4.303, 12.756], [5.264, 9.292, 20.225], [7.054, 2.937, 15.908], [7.12, 7.109, 14.58], [3.526, 6.674, 16.202], [2.445, 9.268, 19.114], [7.982, 4.264, 18.022], [0.427, 10.318, 13.926], [7.007, 7.335, 11.662]]}, "run_times": ["melt and quench of 2 cells with the learned potential PET-MAD, 64 runs (169 atoms): 3,075 to 6,263 s each on 4 vCPUs (AMD EPYC, Intel Xeon).", "r²SCAN relaxation, 128 runs (169 atoms): 196 to 2,552 s each on 16 vCPUs (AMD EPYC, Intel Xeon).", "HSE06 single point, 4 runs (169 atoms): 433 to 587 s each on 16 vCPUs (AMD EPYC)."]}